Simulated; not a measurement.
{"step": "MoO2Br* → MoOBr* + O*", "face": "β-Mo₂N(001)", "about": "Part of a network of reactions for the thermal atomic layer deposition of Mo2N on itself. The slab was cut from the crystal at rev-vdW-DF2's lattice (a = 4.244, c = 7.987 Å), and is 10.3 Å thick, with its lowest 67% of atoms held and Mo and N outermost. In rev-vdW-DF2 it had the lowest surface energy of 12 endings with the film's own formula, of 8 low-index faces that aren't polar, each in its smallest cell. In rev-vdW-DF2's tests of this slab with Cl, CO and an adatom, a finer k-mesh than the energies' moved an energy of adsorption by up to 0.03 eV (1.3%), a wider cell (where the site was the same) by 0.01 eV (0.4%), and more held layers by 0.01 eV (0.6%), where the percentages are of those energies' mean size. In rev-vdW-DF2 3.5% of the bulk crystal's phonon modes are imaginary, down to 125i cm⁻¹, so it may distort, though this slab didn't. By that functional's static energies this ending would take up more N wherever the film is stable, so a lone fragment here binds to a face that would probably be partly covered. Vibrations are taken on a rigid slab, so by the reduced mass the stretch of a bond to one of its N, other than H's, can be a quarter or more too low. The film is taken to be this form of the crystal, though it may grow in another, or be amorphous.", "method": "Plane-wave PAW DFT in our DFT code. rev-vdW-DF2 made the structures and vibrations, from starts that learned potentials proposed, and r²SCAN+rVV10, optB88-vdW and RPBE are single points on those structures. optB88-vdW is close kin to rev-vdW-DF2, so their agreement shows little, and RPBE has no dispersion, so it binds large fragments too weakly. A star marks what is adsorbed. Each fragment is alone in its cell on a clean face, where a film that grows is crowded and rough. Energies are electronic, with no zero-point energy unless they say so. The slab is Mo72N36, with its lowest 72 atoms held, in a cell of 1.08 nm² by 25 Å, with a dipole correction. Its k-mesh is 2×2 shifted for structures and 3×3 shifted for energies, which are extrapolated from a Gaussian smearing of 0.2 eV. Each energy had a search for lower electronic states. rev-vdW-DF2's also tested for a magnet, and the other methods have spin only where it found one. Wavenumbers are with the slab held still, so by the reduced mass the stretch of a bond to one of its atoms is too low, by up to about half where that atom is much the lighter. Reactants and products are each at their lowest found, and apart, from runs that aren't among those timed here. Atoms count as bonded within 1.22 times the sum of their covalent radii plus 0.1 Å, and hollows of different stacking aren't told apart.", "search": "The learned potential PET-MAD began 18 scans and 40 guesses with the bonds half made, and refined the lowest, which it also tried at 24 other places. Another learned potential climbed from 32 copies of the lowest tops. DFT tried 3 of the lowest paths, and a lower one may exist. Moves between sites and conformers are taken to be faster than the step. One calculator jumped between all these structures, which is the likely cause of any warning on its trajectory's energy.", "known_errors": ["Against 15 barriers of small molecules on Ru, Rh, Ir and NiAl, derived from measurements (three are those of functionals that match molecular beams, one of them RPBE), the mean absolute error was 0.41 eV (46% of the mean size) in rev-vdW-DF2, 0.50 (55%) in r²SCAN+rVV10, 0.35 (39%) in optB88-vdW and 0.16 (18%) in RPBE. On average rev-vdW-DF2 put the 7 from the gas 0.56 eV (77%) too low, the 5 splittings on the surface 0.29 eV (31%) too low and the 3 recombinations 0.28 eV (22%) too high. In rev-vdW-DF2, 29 differences between them of over 0.2 eV (0.87 on average) were 58% off, and 86% had the right sign. So rev-vdW-DF2 missed our pass mark (0.2 eV and 25%, with differences under 50% off and 85% right in sign). RPBE met it. Trends between faces are barely tested. No measured case had a halogen, a precursor or a large ligand, or was on Mo or a silicide.", "In all 26 whole reactions that were checked against tabulated enthalpies (of metal halides, carbonyls and RuO₄), all four methods put the way from the gaseous precursor to the film too far uphill, by a mean 1.6 to 1.9 eV a molecule (47% to 57% of the mean size). Their spread doesn't show this error, and how it's shared among the steps is unknown.", "A random 162 steps were searched again on PET-MAD alone, about three times as hard and from another seed. In rev-vdW-DF2 its top was over 0.1 eV lower (about 14% of a typical barrier) in 24, and that much higher in 11. Only 10 of the lower ones were converged saddles that lead to the products, and those were at most 0.5 eV lower.", "As a test of the program alone, VASP made r²SCAN+rVV10 single points on the same structures for 1099 steps of smaller fragments without spin. Its barriers differed from our DFT code's by a mean 0.004 eV (0.6% of their mean size), and by at most 0.03."], "outcome": "The top is a saddle that was converged on DFT's forces, with a negative curvature along its mode. DFT relaxations from its two sides gave the structures before and after it. Those could stop at 0.05 eV/Å, so either may be a shelf and no true minimum.", "top_above_the_reactants_eV": {"rev-vdW-DF2": 1.04, "r²SCAN+rVV10": 1.09, "optB88-vdW": 0.99, "RPBE": 1.01, "range": "0.10 eV, 10% of their mean size (0.10 eV without RPBE)"}, "reaction_energy_eV": {"rev-vdW-DF2": 0.24, "r²SCAN+rVV10": 0.27, "optB88-vdW": 0.25, "RPBE": 0.41, "range": "0.17 eV, 58% of their mean size (0.03 eV without RPBE)", "signs": "agree"}, "rates": {"about": "By transition-state theory, at kT/h over the highest in free energy of the top and the two sides, with no tunnelling, diffusion or count of equivalent paths. Where two fragments meet, a constant is per site, and is to be multiplied by both coverages. The adsorbate's atoms vibrate harmonically on a rigid slab, with imaginary modes and those under 50 cm⁻¹ raised to that, which understates the entropy of what is loosely bound.", "°C": [200, 300, 400], "forward": {"rev-vdW-DF2_zero_point_change_to_the_top_eV": -0.03, "rev-vdW-DF2_prefactor_over_the_top_at_300_°C_per_s": "8.6e+12", "log10_rate_constant_per_s": {"rev-vdW-DF2": [2.1, 4.0, 5.4], "r²SCAN+rVV10": [1.6, 3.6, 5.0], "optB88-vdW": [2.6, 4.5, 5.8], "RPBE": [2.5, 4.3, 5.6], "range": [1.0, 0.9, 0.8], "range_without_RPBE": [1.0, 0.9, 0.8]}}, "backward": {"rev-vdW-DF2_zero_point_change_to_the_top_eV": -0.01, "rev-vdW-DF2_prefactor_over_the_top_at_300_°C_per_s": "7.4e+12", "log10_rate_constant_per_s": {"rev-vdW-DF2": [4.4, 5.9, 6.9], "r²SCAN+rVV10": [4.2, 5.8, 6.8], "optB88-vdW": [5.0, 6.4, 7.4], "RPBE": [6.6, 7.7, 8.5], "range": [2.4, 1.9, 1.7], "range_without_RPBE": [0.8, 0.6, 0.6]}}}, "in_rev-vdW-DF2": {"apart": {"MoO2Br*": "Mo to 4 Mo; Br to 1 Mo; O to 1 Mo (×2)", "MoOBr*": "Mo to 4 Mo; Br to 1 Mo; O to 1 Mo", "O*": "O to 3 Mo"}, "along_the_path": {"before": {"eV_against_the_top_on_the_structures_mesh": -1.02, "parting_Mo1–O3_Å": 1.81, "bonded": "Mo to 4 Mo; Br to 1 Mo; O to 1 Mo (×2)"}, "top": {"eV_against_the_top_on_the_structures_mesh": 0.0, "parting_Mo1–O3_Å": 3.41, "bonded": "Mo to 4 Mo; Br to 1 Mo; O to 1 Mo (×2)"}, "after": {"eV_against_the_top_on_the_structures_mesh": -0.62, "parting_Mo1–O3_Å": 3.71, "bonded": "Mo to 4 Mo; Br to 1 Mo; O to 3 Mo; O to 1 Mo"}}, "at_the_top": {"bonds_to_the_slab_Å": {"Mo1–Mo(s)": [2.47, 2.72, 2.83, 2.93], "Br2–Mo(s)": [2.68], "O3–Mo(s)": [1.76], "O4–Mo(s)": [2.02]}, "own_bonds_Å": {"Mo1–Br2": 2.55, "Mo1–O4": 1.82}, "bader_charge_e": -1.5, "bader_charges_e": {"Mo1": 0.84, "Br2": -0.52, "O3": -0.86, "O4": -0.96}, "work_function_eV": {"clean": 4.15, "with_it": 4.51}, "d_band_centre_of_the_bonded_atoms_when_clean_eV": -0.3, "largest_move_of_a_slab_atom_Å": 0.34, "wavenumbers_cm-1": "98i 59 83 111 128 171 177 225 253 417 713 735", "structure_Å": "Mo1 0.00 0.00 1.60; Br2 -1.85 1.54 2.44; O3 -2.58 -2.23 1.45; O4 1.12 -1.42 1.81; Mo(s) -1.80 -1.66 -0.01; Mo(s) 1.16 1.22 -0.20; Mo(s) -1.75 1.26 -0.23; Mo(s) 1.14 -1.70 -0.19"}}, "run_times": ["a search for a fragment's poses with the learned potential PET-MAD (112 atoms): 1,186 s on 16 vCPUs (Intel Xeon).", "a search for a step's saddles with the learned potential PET-MAD (112 atoms): 1,064 s on 16 vCPUs (Intel Xeon).", "rev-vdW-DF2 search for a saddle and its ends in our DFT code, with the learned potential PET-MAD choosing the steps, 2 runs (112 atoms): 1,472 to 3,119 s each on 16 vCPUs (Intel Xeon).", "rev-vdW-DF2 relaxation of a slab in our DFT code (108 atoms): 56 s on 16 vCPUs (AMD EPYC).", "rev-vdW-DF2 single point on a slab in our DFT code, with a search for lower electronic states, 3 runs (108 to 112 atoms): 35 to 473 s each on 16 vCPUs (AMD EPYC, Intel Xeon).", "r²SCAN+rVV10 single point on a slab in our DFT code, with a search for lower electronic states, 2 runs (108 to 112 atoms): 332 to 404 s each on 16 vCPUs (Intel Xeon).", "optB88-vdW single point on a slab in our DFT code, with a search for lower electronic states, 2 runs (108 to 112 atoms): 73 to 247 s each on 16 vCPUs (AMD EPYC, Intel Xeon).", "RPBE single point on a slab in our DFT code, with a search for lower electronic states, 2 runs (108 to 112 atoms): 180 to 286 s each on 16 vCPUs (Intel Xeon).", "searches for saddles and their ends with a learned potential, and not DFT (112 atoms): 20 s on one shared H100.", "rev-vdW-DF2 force constants of an adsorbate by finite differences in our DFT code (112 atoms): 454 s on 16 vCPUs (AMD EPYC)."]}